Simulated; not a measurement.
{"formula": "RuRh2Al3", "space_group": "P4/mmm", "property": "relaxed structure and formation energy", "method": {"name": "r²SCAN", "program": "dft", "known_error": "On alloys and other crystals with few anions or none in our tests, it missed measured formation enthalpies by 0.05 eV per atom and volumes by 1.5% on average. Its competing phases and elements may have used any of our builds. Put on one zero, their energies agreed within 0.13 meV per atom in nine of ten, but about one magnetic run in fifty ended in another state."}, "notes": ["A learned potential took the relaxation's first steps, and DFT finished it. No distortion of lower symmetry was looked for, except any that an order of spins or orbitals brings, so the crystal may be unstable against one.", "The hull is built from a list of measured and predicted phases of these elements, in the same method. Most of those were relaxed by a learned potential and then loosely by DFT, which in a few left the potential's cell as it was.", "In our tests the cohesive energies of 22 transition metals missed by 0.4 eV per atom on average, and a compound carries its elements' errors in proportion.", "The states at the Fermi level are averaged over about 0.1 eV.", "A label such as Al1 counts that element's sites, in the structure's order.", "The formation energy is relative to hcp Ru, fcc Rh and fcc Al.", "Our list of phases has no other structure of this formula, so none was compared."], "structure": {"cell": {"a": 2.981, "c": 8.915}, "sites": [["Ru", "1a", 0, 0, 0], ["Rh", "2g", 0, 0, 0.3346], ["Al", "1d", 0.5, 0.5, 0.5], ["Al", "2h", 0.5, 0.5, 0.1605]], "relaxed_in": "r²SCAN", "before_relaxation": {"source": "a calculated one from the Alexandria database", "space_group": "P4/mmm", "cell": {"a": 3.008, "c": 8.966}, "sites": [["Ru", "1a", 0, 0, 0], ["Rh", "2g", 0, 0, 0.3346], ["Al", "1d", 0.5, 0.5, 0.5], ["Al", "2h", 0.5, 0.5, 0.1595]]}}, "values": {"formation_energy_eV_per_atom": -1.054, "energy_above_hull_meV_per_atom": 11, "cohesive_energy_eV_per_atom": 5.71, "band_gap_eV": 0.0, "states_at_fermi_level_per_eV_per_atom": 0.26, "unenhanced_sommerfeld_coefficient_mJ_per_K2_per_mol_of_atoms": 0.62, "density_g_per_cm3": 8.13, "volume_Å3_per_atom": 13.2, "magnetic_order": "none", "dimensions_of_bonding": 3, "is_polar": false, "nearest_neighbours_Å": {"Ru–Al": 2.55, "Rh–Al": 2.57}, "neighbours": {"Ru": "8 Al at 2.55 Å, 4 Ru at 2.98 Å and 2 Rh at 2.98 Å", "Rh": "8 Al (4 at 2.57 and 4 at 2.62 Å), 5 Rh (1 at 2.95 and 4 at 2.98 Å) and 1 Ru at 2.98 Å", "Al1": "8 Rh at 2.57 Å and 6 Al (4 at 2.98 and 2 at 3.03 Å)", "Al2": "4 Ru at 2.55 Å, 4 Rh at 2.62 Å and 6 Al (1 at 2.86, 4 at 2.98 and 1 at 3.03 Å)"}, "lowest_mixture_of_other_formulas": [{"formula": "RuRh3Al4", "space_group": "Pmmm", "share_of_atoms": 0.667, "formation_energy_eV_per_atom": -1.1, "structure_is_from": "Alexandria"}, {"formula": "RuRhAl2", "space_group": "Fm-3m", "share_of_atoms": 0.333, "formation_energy_eV_per_atom": -0.995, "structure_is_from": "the Materials Project"}], "energy_above_that_mixture_meV_per_atom": 11}, "notes_on_the_results": {"notes": ["The relaxed crystal is itself among the listed phases, one from Alexandria.", "No lower state came from starting with parallel or opposed spins."]}, "run_times": {"relaxation_and_ground_state": ["The learned potential PET-MAD, first guess at the structure, which DFT may not use (6 atoms): 11 s on 4 vCPUs (AMD EPYC).", "r²SCAN single point, 11 runs: from 5 s (6 atoms, 392 k-points, light settings) to 18 s (12 atoms, 200 k-points, spin-polarised, light settings) on 4 vCPUs (AMD EPYC), summing to 1.8 min.", "r²SCAN relaxation (6 atoms, 486 k-points, 6 steps): 13 s on 4 vCPUs (AMD EPYC).", "r²SCAN relaxation (6 atoms, 1,152 k-points, 4 steps): 6 s on 16 vCPUs (AMD EPYC).", "r²SCAN single point with band energies (6 atoms, 588 k-points, bands at 247 k-points): 12 s on 4 vCPUs (AMD EPYC).", "Together these used 11 vCPU-minutes."]}}